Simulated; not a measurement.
{"formula": "C4H12BKO12Sr", "space_group": "P1", "property": "spin–orbit splittings at the band edges", "method": {"name": "r²SCAN with spin–orbit coupling", "program": "dft", "known_error": "In our tests on 11 semiconductors with no atom heavier than tellurium, r²SCAN's split-off energies were typically 5% under the measured ones (in Carrier and Wei, arXiv:cond-mat/0403409), while its gaps are usually too narrow, and its spin splittings have had only one test against measurement (Sakano et al., arXiv:1205.3005)."}, "notes": ["The bands, and so the gap, were made self-consistent with spin–orbit coupling, with no atom moved.", "Coordinates of k are in the reciprocal axes of the conventional cell.", "The remaining notes are on the crystal's structure and ground state.", "The gap in r²SCAN+rVV10 is typically 20 to 30% too narrow, by our tests."], "values": {"r²SCAN_gap_without_the_coupling_eV": 4.89, "r²SCAN_gap_with_the_coupling_eV": 4.89, "valence_top_at": "zone-boundary point k = (0, 0.5, 0)", "conduction_bottom_at": "zone-boundary point k = (0, 0.5, 0)", "valence_spin_splitting_meV": 0, "valence_spin_splitting_coefficient_α_eV_Å": "under 0.05", "conduction_spin_splitting_meV": 0, "conduction_spin_splitting_coefficient_α_eV_Å": "under 0.05"}, "structure": {"cell": {"a": 6.381, "b": 6.748, "c": 7.044, "alpha": 83.58, "beta": 73.29, "gamma": 75.94}, "sites": [["K", "1a", -0.0043, 0.0019, -0.0025], ["Sr", "1a", 0.3028, 0.4438, 0.1847], ["H", "1a", 0.0132, 0.7061, 0.723], ["H", "1a", 0.1225, 0.8542, 0.4184], ["H", "1a", 0.2246, 0.1017, 0.549], ["H", "1a", 0.3685, 0.89, 0.5892], ["H", "1a", 0.4797, 0.0238, 0.0085], ["H", "1a", 0.5181, 0.8896, 0.1905], ["H", "1a", 0.5756, 0.2024, 0.6861], ["H", "1a", 0.6183, 0.6329, 0.3975], ["H", "1a", 0.7045, 0.0041, 0.5832], ["H", "1a", 0.8285, 0.3869, 0.6942], ["H", "1a", 0.8387, 0.2712, 0.38], ["H", "1a", 0.9215, 0.7571, 0.4285], ["B", "1a", 0.8024, 0.483, 0.1463], ["C", "1a", 0.2039, 0.4005, 0.7325], ["C", "1a", 0.6, 0.6684, 0.7767], ["C", "1a", 0.7867, 0.4923, 0.8132], ["C", "1a", 0.9961, 0.5669, 0.8162], ["O", "1a", 0.0595, 0.7856, 0.3379], ["O", "1a", 0.2167, 0.9588, 0.5815], ["O", "1a", 0.2436, 0.3643, 0.5529], ["O", "1a", 0.3172, 0.3051, 0.848], ["O", "1a", 0.4233, 0.7201, 0.9099], ["O", "1a", 0.5025, 0.0314, 0.1371], ["O", "1a", 0.6008, 0.6102, 0.2695], ["O", "1a", 0.6402, 0.7533, 0.602], ["O", "1a", 0.7252, 0.1364, 0.6064], ["O", "1a", 0.7283, 0.3906, 0.9996], ["O", "1a", 0.9269, 0.3315, 0.2596], ["O", "1a", 0.9632, 0.6026, 0.0165]], "relaxed_in": "r²SCAN+rVV10", "starting_structure": "a measured one from the Crystallography Open Database"}, "ground_state": {"method": "r²SCAN+rVV10", "program": "dft", "energy_above_hull_meV_per_atom": 69, "magnetic_order": "none"}, "notes_on_the_results": {"notes": ["Without the coupling, neither edge is a threefold level that lies clear of the other bands, so no split-off energy is given.", "Spins at the valence edge: the band's two branches lie within 1 meV of each other. Near the zone-boundary point k = (0, 0.5, 0) they have no splitting that is linear in k, or one with a coefficient under 0.05 eV Å. The fit gives about 0.005, which is too small to be resolved here.", "Spins at the conduction edge: the band's two branches lie within 1 meV of each other. Near the zone-boundary point k = (0, 0.5, 0) they have no splitting that is linear in k, or one with a coefficient under 0.05 eV Å."]}, "run_times": {"this_property": ["r²SCAN single point, 2 runs (31 atoms): 7 s (36 k-points) and 22 s (140 k-points) on 16 vCPUs (AMD EPYC).", "r²SCAN single point with band energies, 3 runs (31 atoms, 36 k-points): from 9 s (bands at 15 k-points) to 19 s (bands at 151 k-points) on 16 vCPUs (AMD EPYC), summing to 38 s.", "r²SCAN+SOC single point with band energies (31 atoms, 36 k-points, with a search for the band edges over many further k-points): 75 s on 16 vCPUs (AMD EPYC).", "Together these used 38 vCPU-minutes."]}}